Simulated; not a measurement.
{"formula": "Sn5O(PO4)6", "space_group": "R-3", "property": "Mössbauer parameters", "of": {"nucleus": "119Sn"}, "method": {"name": "r²SCAN", "program": "dft", "known_error": "In our tests its isomer shifts missed 27 measured ones by 0.12 mm/s on average, and its splittings were typically a quarter off, and too large for tin(II)."}, "notes": ["The parameters are for atoms at rest. Velocities are for the γ ray of 23.87 keV. The splitting has the sign of eQVzz, for the excited level's tabulated quadrupole moment Q of −132 mb (Stone, IAEA, INDC(NDS)-0833, 2021). A site's number counts its element's sites in the structure's order.", "The isomer shift is against CaSnO₃ or SnO₂, from the density at the nucleus by a straight line that is fitted to the measured shifts of 27 sites. How well it ranks similar crystals hasn't been tested.", "Spin–orbit coupling is left out, which can move the gradients at and beside Sn. In our tests it moved some heavy elements' by next to nothing, and Bi's in Bi₂Se₃ by over half.", "The remaining notes are on the crystal's structure and ground state.", "The gap in r²SCAN is typically 20 to 30% too narrow, by our tests."], "values": {"sites": {"Sn1": {"isomer_shift_mm_per_s": -0.33, "quadrupole_splitting_mm_per_s": 0.23, "Vzz_1e21_V_per_m2": -2.81, "asymmetry": 0, "Vzz_axis": "along c"}, "Sn2": {"isomer_shift_mm_per_s": -0.3, "quadrupole_splitting_mm_per_s": 0.2, "Vzz_1e21_V_per_m2": -2.38, "asymmetry": 0, "Vzz_axis": "along c"}, "Sn3": {"isomer_shift_mm_per_s": 0.15, "quadrupole_splitting_mm_per_s": 0.06, "Vzz_1e21_V_per_m2": -0.73, "asymmetry": 0, "Vzz_axis": "along c (towards a neighbouring O)"}}, "mean_isomer_shift_mm_per_s": -0.13}, "structure": {"cell": {"a": 8.389, "c": 26.364}, "sites": [["Sn", "3a", 0, 0, 0], ["Sn", "6c", 0, 0, 0.1739], ["Sn", "6c", 0, 0, 0.4287], ["P", "18f", 0.0269, 0.2939, 0.9103], ["O", "3b", 0, 0, 0.5], ["O", "18f", 0.0363, 0.8027, 0.4035], ["O", "18f", 0.0858, 0.8661, 0.7805], ["O", "18f", 0.087, 0.8587, 0.1285], ["O", "18f", 0.0848, 0.2278, 0.9566]], "relaxed_in": "r²SCAN", "starting_structure": "a calculated one from the Materials Project"}, "ground_state": {"method": "r²SCAN", "program": "dft", "energy_above_hull_meV_per_atom": 58, "magnetic_order": "none"}, "notes_on_the_results": {"notes": ["By Löwdin's projections, Sn1's valence shell holds 0.74 s and 1.37 p electrons, of which the p orbital along the axis of Vzz holds 0.47 electrons, and the two across it 0.45 each on average; Sn2's valence shell holds 0.74 s and 1.37 p electrons, of which the p orbital along the axis of Vzz holds 0.47 electrons, and the two across it 0.45 each on average; Sn3's valence shell holds 0.77 s and 1.29 p electrons, of which the p orbital along the axis of Vzz holds 0.41 electrons, and the two across it 0.44 each on average. These counts move charge from anions to cations, so they compare only between sites with like neighbours, and to about 0.03 electron. In our tests an imbalance of under 0.2 electron followed the gradient poorly. In a few test crystals an s electron was worth about +3.6 mm/s of shift, and a p electron −0.4."]}, "run_times": {"this_property": ["r²SCAN single point with electric field gradients (36 atoms, 81 k-points): 11 s on 16 vCPUs (AMD EPYC).", "r²SCAN single point (36 atoms, 81 k-points): 19 s on 16 vCPUs (AMD EPYC).", "Together these used 8.0 vCPU-minutes."]}}